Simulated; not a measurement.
{"formula": "RbTl2Sn2I7", "space_group": "Imm2", "property": "Bader charges", "method": {"name": "r²SCAN+rVV10, with Bader's analysis of the density", "program": "our DFT code", "known_error": "In our tests on over 100 crystals, our DFT code's and VASP's mean charges of an element differed by 0.01 e in the median, and by about 0.3 e at most, in perchlorates, where our DFT code's match a calculation with all the electrons."}, "notes": ["A Bader charge is not an oxidation state: in a salt it's usually smaller, and in an alloy it also counts how the atoms share the space.", "Our own script averages the atoms' charges, and gives any maximum of the density on a bond between two like atoms of a non-metal or metalloid to those atoms.", "The values leave out spin–orbit coupling.", "The remaining notes are on the crystal's structure and ground state.", "Without spin–orbit coupling, the gap in r²SCAN+rVV10 of a halide of Tl or Pb is typically about 10% too narrow.", "With spin–orbit coupling a gap in r²SCAN+rVV10 is usually too narrow, so it needn't be nearer the real one than the gap without."], "caution": "The crystal's structure or ground state is in some doubt; see the notes after the results.", "structure": {"cell": {"a": 6.15, "b": 26.007, "c": 6.781}, "sites": [["Rb", "2a", 0, 0, 0], ["Tl", "4d", 0, 0.2902, 0.541], ["Sn", "4d", 0, 0.3845, 0.9317], ["I", "2b", 0, 0.5, 0.826], ["I", "4d", 0, 0.1202, 0.3628], ["I", "4d", 0, 0.2651, 1.056], ["I", "4d", 0, 0.4135, 0.3434]], "relaxed_in": "r²SCAN+rVV10", "starting_structure": "a calculated one from the Alexandria database"}, "values": {"mean_charges_e": {"Rb": 0.87, "Tl": 0.6, "Sn": 0.93, "I": -0.56}, "mean_basin_volumes_Å3": {"Rb": 31.8, "Tl": 33.8, "Sn": 25.6, "I": 51.3}}, "ground_state": {"method": "r²SCAN+rVV10", "program": "our DFT code", "energy_above_hull_meV_per_atom": 73, "magnetic_order": "none"}, "notes_on_the_results": {"notes": ["The basins leave out 6% of the cell, where the density is under 0.001 electrons per bohr³.", "The remaining notes are on the crystal's structure and ground state.", "The crystal's relaxation moved far from the starting structure."]}, "run_times": {"this_property": ["Our DFT code, r²SCAN+rVV10 single point with Bader charges (12 atoms, 72 k-points): 41 s on 4 vCPUs (AMD EPYC)."]}}